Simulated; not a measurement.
{"formula": "PbBi2Se4", "space_group": "R-3m", "property": "spin–orbit splittings at the band edges", "method": {"name": "r²SCAN with spin–orbit coupling", "program": "dft", "known_error": "In our tests on 11 semiconductors with no atom heavier than tellurium, r²SCAN's split-off energies were typically 5% under the measured ones (in Carrier and Wei, arXiv:cond-mat/0403409), while its gaps are usually too narrow, and its spin splittings have had only one test against measurement (Sakano et al., arXiv:1205.3005)."}, "notes": ["The bands, and so the gap, were made self-consistent with spin–orbit coupling, with no atom moved.", "The crystal has an inversion, which with time reversal keeps every level twofold, so no band's spins are split.", "Coordinates of k are in the reciprocal axes of the conventional cell.", "The remaining notes are on the crystal's structure and ground state.", "The ground state's two gaps alone don't show whether spin–orbit coupling has inverted the bands.", "Without spin–orbit coupling, the gap in r²SCAN+rVV10 of a compound of Pb, Bi or Po can be far wider than the real one, as it is in PbTe and Bi₂Te₃.", "With spin–orbit coupling a gap in r²SCAN+rVV10 is usually too narrow, unless the bands are inverted, so it needn't be nearer the real one than the gap without."], "caution": "Some of these results are doubtful; see the notes after them.", "structure": {"cell": {"a": 4.193, "c": 39.977}, "sites": [["Pb", "3a", 0, 0, 0], ["Bi", "6c", 0, 0, 0.4275], ["Se", "6c", 0, 0, 0.1321], ["Se", "6c", 0, 0, 0.2872]], "relaxed_in": "r²SCAN+rVV10", "starting_structure": "a calculated one from the Materials Project"}, "values": {"r²SCAN_gap_without_the_coupling_eV": 0.74, "r²SCAN_gap_with_the_coupling_eV": 0.11, "valence_top_at": "zone-boundary point k = (0, 0, 1.5)", "conduction_bottom_at": "zone-boundary point k = (0, 0, 1.5)", "valence_spin_splitting_meV": 0, "valence_spin_splitting_coefficient_α_eV_Å": 0, "conduction_spin_splitting_meV": 0, "conduction_spin_splitting_coefficient_α_eV_Å": 0}, "measured": ["Measured: band gap 0.32 eV."], "ground_state": {"method": "r²SCAN+rVV10", "program": "dft", "energy_above_hull_meV_per_atom": 1, "magnetic_order": "none"}, "notes_on_the_results": {"notes": ["In so narrow a gap the coupling may have inverted the bands, which this calculation doesn't check.", "Without the coupling, neither edge is a threefold level that lies clear of the other bands, so no split-off energy is given."]}, "run_times": {"this_property": ["r²SCAN single point, 2 runs (7 atoms): 4 s (64 k-points) and 7 s (196 k-points) on 4 vCPUs (AMD EPYC 9R45).", "r²SCAN single point with band energies, 2 runs (7 atoms, 64 k-points): 9 s (bands at 3 k-points) and 11 s (bands at 49 k-points) on 4 vCPUs (Intel Xeon).", "r²SCAN+SOC single point with band energies (7 atoms, 64 k-points, with a search for the band edges over many further k-points): 22 s on 16 vCPUs (Intel Xeon).", "Together these used 7.9 vCPU-minutes."]}}